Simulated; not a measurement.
{"formula": "In7AlSb8", "space_group": "F-43m", "property": "relaxed structure and formation energy", "method": {"name": "r²SCAN+rVV10", "program": "dft", "known_error": "On compounds with a large volume per atom in our tests, it missed measured formation enthalpies by 0.06 eV per atom and volumes by 1.7% on average. Its competing phases and elements may have used one too. Put on one zero, their energies agreed within 0.13 meV per atom in nine of ten, but about one magnetic run in fifty ended in another state."}, "notes": ["A learned potential took the relaxation's first steps, and DFT finished it. No distortion of lower symmetry was looked for, except any that an order of spins or orbitals brings, so the crystal may be unstable against one.", "The values with spin–orbit coupling rest on a further run, with no atom moved. All the others leave it out.", "The hull is built from a list of measured and predicted phases of these elements, in the same method. Most of those were relaxed by a learned potential and then loosely by DFT, which in a few left the potential's cell as it was.", "A label such as In1 counts that element's sites, in the structure's order.", "The formation energy is relative to fcc In, fcc Al and rhombohedral Sb.", "Our list of phases has no other structure of this formula, so none was compared.", "Its two gaps alone don't show whether spin–orbit coupling has inverted the bands.", "With spin–orbit coupling a gap in r²SCAN+rVV10 is usually too narrow, unless the bands are inverted, so it needn't be nearer the real one than the gap without."], "caution": "Some of these results are doubtful; see the notes after them.", "structure": {"cell": {"a": 12.947}, "sites": [["In", "4a", 0, 0, 0], ["In", "24g", 0.0008, 0.25, 0.25], ["Al", "4b", 0.5, 0.5, 0.5], ["Sb", "16e", 0.3792, 0.3792, 0.3792], ["Sb", "16e", 0.875, 0.875, 0.875]], "relaxed_in": "r²SCAN+rVV10", "before_relaxation": {"source": "an ordered model of a disordered alloy, made by putting other elements into a structure from the Materials Project or the Crystallography Open Database and relaxing it with the learned potential PET-OMat", "space_group": "F-43m", "cell": {"a": 13.174}, "sites": [["In", "4a", 0, 0, 0], ["In", "24g", 0.0005, 0.25, 0.25], ["Al", "4b", 0.5, 0.5, 0.5], ["Sb", "16e", 0.3794, 0.3794, 0.3794], ["Sb", "16e", 0.8749, 0.8749, 0.8749]]}}, "values": {"formation_energy_eV_per_atom": -0.2, "energy_above_hull_meV_per_atom": 5, "cohesive_energy_eV_per_atom": 2.99, "band_gap_eV": 0.34, "density_g_per_cm3": 5.52, "volume_Å3_per_atom": 33.91, "magnetic_order": "none", "formation_energy_with_spin_orbit_eV_per_atom": -0.202, "band_gap_with_spin_orbit_eV": 0.12, "dimensions_of_bonding": 3, "is_polar": false, "nearest_neighbours_Å": {"Al–Sb": 2.71, "In–Sb": 2.8}, "neighbours": {"In1": "4 Sb at 2.80 Å [tetrahedron]", "In2": "4 Sb (2 at 2.81 and 2 at 2.83 Å) [tetrahedron]", "Al": "4 Sb at 2.71 Å [tetrahedron]", "Sb1": "1 Al at 2.71 Å and 3 In at 2.83 Å", "Sb2": "4 In (1 at 2.80 and 3 at 2.81 Å) [tetrahedron]"}, "lowest_mixture_of_other_formulas": [{"formula": "InSb", "space_group": "F-43m", "share_of_atoms": 0.75, "formation_energy_eV_per_atom": -0.201, "structure_is_from": "the Materials Project"}, {"formula": "InAlSb2", "space_group": "I-42d", "share_of_atoms": 0.25, "formation_energy_eV_per_atom": -0.221, "structure_is_from": "Alexandria"}], "energy_above_that_mixture_meV_per_atom": 5}, "notes_on_the_results": {"notes": ["No moments survive from a start with parallel spins.", "Whether the band gap is direct is left open, since the calculated cell is nearly 8 copies of a smaller one, whose bands it folds together.", "In r²SCAN+rVV10, a gap as narrow as this crystal's is often half the real one, or less."]}, "run_times": {"relaxation_and_ground_state": ["The learned potential PET-MAD, first guess at the structure, which DFT may not use (16 atoms): 14 s on 4 vCPUs (AMD EPYC).", "r²SCAN+rVV10 single point, 5 runs (16 atoms): from 7 s (3×3×3 k-mesh, light settings) to 38 s (4×4×4 k-mesh) on 4 vCPUs (Intel Xeon), summing to 1.8 min.", "r²SCAN+rVV10 relaxation (16 atoms, 4×4×4 k-mesh, 4 steps): 29 s on 4 vCPUs (Intel Xeon 6975P-C).", "r²SCAN+rVV10 single point with band energies, 3 runs (16 atoms, 4×4×4 k-mesh): from 25 s (bands at 20 k-points) to 32 s (bands at 2 k-points) on 4 vCPUs (Intel Xeon), summing to 86 s.", "r²SCAN+rVV10+SOC single point with band energies (16 atoms, 3×3×3 k-mesh, bands at 6 k-points): 55 s on 4 vCPUs (Intel Xeon 6975P-C).", "r²SCAN+rVV10+SOC single point with band energies (16 atoms, 3×3×3 k-mesh, with a search for the band edges over many further k-points): 4 s on one H100 GPU.", "Together these used 20 vCPU-minutes and 4 s of an H100."]}}